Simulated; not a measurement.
{"formula": "Y2Rh5InAl2", "space_group": "P4/mbm", "property": "electric field gradients and quadrupole couplings", "method": {"name": "r²SCAN", "program": "dft", "known_error": "In our tests on 74 crystals, 83 quadrupole couplings of various elements lay typically 10% from the measured ones, and within 25% four times in five, though small ones can be far off."}, "notes": ["The gradients are for atoms at rest. Vzz is the tensor's principal value of largest size. A coupling is the size of eQVzz/h, for the isotope's tabulated quadrupole moment Q (Stone, IAEA, INDC(NDS)-0833, 2021). A site's number counts its element's sites in the structure's order.", "Spin–orbit coupling is left out, which can move the gradients at and beside In. In our tests it moved some heavy elements' by next to nothing, and Bi's in Bi₂Se₃ by over half."], "caution": "Some of these results are doubtful; see the notes after them.", "values": {"sites": {"Y": {"Vzz_1e21_V_per_m2": -5.96, "asymmetry": 0.79}, "Rh1": {"Vzz_1e21_V_per_m2": -6.21, "asymmetry": 0.91}, "Rh2": {"Vzz_1e21_V_per_m2": 3.32, "asymmetry": 0.97}, "In": {"Vzz_1e21_V_per_m2": 4.34, "asymmetry": 0.0, "isotope": "115In", "quadrupole_coupling_size_MHz": 81.1, "highest_NQR_line_MHz": 13.5}, "Al": {"Vzz_1e21_V_per_m2": -1.27, "asymmetry": 0.35, "Vzz_axis": "along c", "isotope": "27Al", "quadrupole_coupling_size_MHz": 4.51, "highest_NQR_line_MHz": 1.32}}}, "structure": {"cell": {"a": 9.924, "c": 3.458}, "sites": [["Y", "4g", 0.1756, 0.6756, 0], ["Rh", "2c", 0, 0.5, 0.5], ["Rh", "8j", 0.0682, 0.2105, 0.5], ["In", "2a", 0, 0, 0], ["Al", "4g", 0.3776, 0.8776, 0]], "relaxed_in": "r²SCAN", "starting_structure": "a calculated one from the Alexandria database"}, "ground_state": {"method": "r²SCAN", "program": "dft", "energy_above_hull_meV_per_atom": 75, "magnetic_order": "none"}, "notes_on_the_results": {"notes": ["By Löwdin's projections, Al's p orbital along the axis of Vzz holds 0.75 electrons, and the two across it 0.76 each on average. These counts move charge from anions to cations, so they compare only between sites with like neighbours, and to about 0.03 electron. In our tests an imbalance of under 0.2 electron followed the gradient poorly.", "At Y, Rh1, Rh2 and In, a coarser mesh of k-points may change the gradient by up to a quarter, or by 0.04 × 10²¹ V/m² where it is small.", "Where the asymmetry is near 1, Vzz's sign and axis say little."]}, "run_times": {"this_property": ["r²SCAN single point with electric field gradients, 2 runs (20 atoms): 11 s (252 k-points) and 29 s (550 k-points) on 16 vCPUs (Intel Xeon).", "r²SCAN single point (20 atoms, 252 k-points): 29 s on 16 vCPUs (Intel Xeon).", "Together these used 18 vCPU-minutes."]}}